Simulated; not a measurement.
{"formula": "ZnInGaO4", "space_group": "R3m", "property": "a dopant's or impurity's charge states, levels and formation energy", "of": {"defect": "Li on Ga's site"}, "series": ["Guests on Ga's site in ZnInGaO4 (R3m)", "Li on Ga's site in different crystals"], "results": {"r²SCAN": {"method": {"name": "r²SCAN supercell at one k-point, searched from several starting structures in PBEsol, corrected for its size, and set against HSE06's band edges, with the energies of the states that are stable or nearly so from a larger supercell of 175 atoms", "program": "VASP 6.6.1 for the supercells and the alignment of the band edges, and our DFT code for the host's permittivities, gap in HSE06 and competing phases, with our own scripts for the search, the relaxations and the size correction", "known_error": "As it's run here, against 16 measured levels of s and p elements on a site (12 in Si or Ge), this method was 0.09 eV off on average, or 7% of the gap (34% at worst), where guessing mid-gap is 31% off. That passed our mark. It gave no value for 2 more. The tests of the method as it's run here weren't blind: the calculation, and our rules for which values count, were refined after results on those cases had been seen, though nothing was fitted to them. Localised holes have come out as much as 0.8 eV too deep, which for Zn in Ga₂O₃ was 108% of the measured depth. Formation energies were checked only for 8 interstitial 3d metals in Si, and were 0.43 eV (16%) from measured ones on average, and mostly too low.", "formation_energies": "They are VASP's, all raised by 0.07 eV, which is our DFT code's difference from it on single points at a charge of −2, each with its own elements. That is because VASP's PAW files here are lighter."}, "values": {"host_band_gap_in_HSE06_eV": 3.03, "stable_charges": [1, -1, -2], "transition_levels": [{"charges": "+1/-1", "above_valence_band_eV": null, "below_conduction_band_eV": null}, {"charges": "-1/-2", "rests_on": "the carrier's orbital in the distorted cell without it, which avoids self-interaction", "above_valence_band_eV": 1.79, "below_conduction_band_eV": 1.24, "kind": "hole localised at the defect"}], "formation_energy_with_fermi_level_at_valence_band_top_eV": {"+2": 3.14, "+1": null, "-1": 3.98, "-2": 5.77}, "formation_energy_with_fermi_level_in_mid_gap_eV": 2.47, "growth_for_these_energies": {"favours_the_defect": "most", "chemical_potentials_from_elements_at_0_K_eV": {"Li": -2.91, "Ga": -3.76}, "in_equilibrium_with": ["the phases into which the crystal would decompose, in its place", "O₂ gas at 1000 K and 1 bar", "solid ZnO from the Materials Project", "solid ZnGa₂O₄ from the Materials Project", "solid LiGaO₂ from the Materials Project"]}, "unpaired_electrons": {"+1": 1, "-1": 1, "-2": 0}}, "bader_charges": {"method": "Bader's partition of r²SCAN's density in our DFT code, on VASP's structures and spins, in units of e. They are usually much smaller than formal charges.", "by_the_cell's_charge": {"+1": {"guest": 0.89, "atom_that_it_replaces": 1.99, "nearest_neighbours": [{"element": "O", "count": 5, "mean_charge": -1.05, "in_the_perfect_crystal": -1.33}]}, "−2": {"guest": 0.9, "atom_that_it_replaces": 1.99, "nearest_neighbours": [{"element": "O", "count": 5, "mean_charge": -1.35, "in_the_perfect_crystal": -1.33}]}}}, "second_code": {"method": "Our DFT code repeated the stable states in r²SCAN as single points on VASP's structures and spins, with its own PAW files and its own energies of the elements. It then searched each for a lower electronic state, with the spin free and the atoms held. The structures, the band edges, any change in a larger supercell and any hydrogen-like estimate are taken from the first calculation, so those aren't checked. For a localised carrier only the closed shell at its structure was repeated, since its energy is taken from that.", "levels_above_valence_band": {"(−1/−2)": {"VASP_eV": 1.79, "dft_eV": 1.77, "difference_as_percent_of_the_gap": -0.7}}, "formation_energy_from_the_elements_in_mid_gap": {"VASP_eV": 3.24, "dft_eV": 3.32, "difference_as_percent": 2.3}, "search_by_charge": {"+1": "It found no state more than 0.05 eV lower.", "−2": "It found no state more than 0.05 eV lower."}}}, "HSE06": {"method": {"name": "HSE06 supercell at one k-point, with the atoms relaxed from where r²SCAN left them after a search in PBEsol, and corrected for its size, with r²SCAN's changes of energy in a larger supercell of 175 atoms", "program": "Our DFT code, after the semilocal runs in VASP 6.6.1, with our own scripts for the search, the relaxations and the size correction", "known_error": "As it's run here, against 18 measured levels of s and p elements on a site (13 in Si or Ge), this method was 0.08 eV off on average, or 9% of the gap (36% at worst), and mostly too high, where guessing mid-gap is 32% off. That passed our mark. The tests of the method as it's run here weren't blind: the calculation, and our rules for which values count, were refined after results on those cases had been seen, though nothing was fitted to them. It usually binds a localised hole less deeply than the study in r²SCAN does."}, "values": {"host_band_gap_eV": 3.06, "stable_charges": [2, 1, 0, -1, -2], "transition_levels": [{"charges": "+2/+1", "above_valence_band_eV": 0.23, "below_conduction_band_eV": 2.83}, {"charges": "+1/0", "above_valence_band_eV": 0.63, "below_conduction_band_eV": 2.43}, {"charges": "0/-1", "above_valence_band_eV": 0.77, "below_conduction_band_eV": 2.29}, {"charges": "-1/-2", "above_valence_band_eV": 1.61, "below_conduction_band_eV": 1.45}], "capture_of_a_carrier": {"charge_before": -1, "captures": "electron", "zero_phonon_line_eV": 1.45, "relaxation_energy_eV": 1.16, "mean_phonon_energy_meV": 46, "huang_rhys_factor": 25.3, "classical_barrier_to_nonradiative_capture_eV": 0.02, "emission_peak_if_radiative_eV": null, "emission_width_at_300_K_eV": null}, "further_charges_may_be_stable": true}}, "DD-RSH-CAM": {"method": {"name": "DD-RSH-CAM supercell at one k-point, with the atoms relaxed from where r²SCAN left them after a search in PBEsol, and from its own state with a further hole, and corrected for its size, with r²SCAN's changes of energy in a larger supercell of 175 atoms", "program": "Our DFT code, after the semilocal runs in VASP 6.6.1, with our own scripts for the search, the relaxations and the size correction", "known_error": "As it's run here, against 16 measured levels of s and p elements on a site (13 in Si or Ge), this method was 0.10 eV off on average, or 10% of the gap (42% at worst), and mostly too high, where guessing mid-gap is 31% off. That passed our mark. It gave no value for 2 more. The tests of the method as it's run here weren't blind: the calculation, and our rules for which values count, were refined after results on those cases had been seen, though nothing was fitted to them. Localised holes have come out over 1 eV too deep, which for Li in MgO is over 150% of the measured depth."}, "values": {"host_band_gap_eV": 4.49, "stable_charges": [2, 1, 0, -1, -2], "transition_levels": [{"charges": "+2/+1", "above_valence_band_eV": 1.16, "below_conduction_band_eV": 3.33}, {"charges": "+1/0", "above_valence_band_eV": 1.56, "below_conduction_band_eV": 2.92}, {"charges": "0/-1", "above_valence_band_eV": 2.06, "below_conduction_band_eV": 2.42}, {"charges": "-1/-2", "above_valence_band_eV": 2.99, "below_conduction_band_eV": 1.49}], "capture_of_a_carrier": {"charge_before": 0, "captures": "electron", "zero_phonon_line_eV": 2.42, "relaxation_energy_eV": 1.3, "mean_phonon_energy_meV": 54, "huang_rhys_factor": 24.0, "classical_barrier_to_nonradiative_capture_eV": 0.24, "emission_peak_if_radiative_eV": 1.13, "emission_width_at_300_K_eV": 0.71}, "further_charges_may_be_stable": true}}}, "formation_energy_from_the_elements_in_mid_gap": {"about": "The guest comes from its element at 0 K, and any atom that it replaces returns to its own, so no compound limits their chemical potentials. The Fermi level is in the middle of HSE06's gap, and each method has its own lowest charge there. The elements have r²SCAN's structures and magnetic orders in each method, but for weak moments and moves worth under 0.05 eV, and any change that r²SCAN found in a larger supercell is added in each, unless the notes on HSE06 say otherwise. Unless it's noted otherwise, the r²SCAN and rev-vdW-DF2 values are VASP's, shifted by our DFT code's difference from it on single points in r²SCAN. The HSE06 value comes from the same code and supercells as its levels, with no dispersion forces. The rev-vdW-DF2 value comes from single points in VASP on r²SCAN's structures and spins, at each charge within 0.5 eV of the lowest in r²SCAN. HSE06's and rev-vdW-DF2's formation energies haven't been checked against measurements.", "r²SCAN": {"program": "VASP, shifted towards our DFT code", "charge": -1, "energy_eV": 3.32}, "HSE06": {"program": "our DFT code", "charge": -1, "energy_eV": 3.58, "by_charge_with_fermi_level_at_valence_band_top_eV": {"+2": 3.49, "+1": 3.72, "0": 4.35, "−1": 5.11, "−2": 6.72}}, "rev-vdW-DF2": {"no_value": "In r²SCAN the state in mid-gap has a localised carrier that this functional isn't expected to hold, so it wasn't run."}, "agreement": {"on_the_sign": "they agree", "spread_eV": 0.26, "spread_as_percent_of_the_mean_size": 8}}, "explaining_quantities": {"about": "These are for the first supercell, and the charges that came out stable, except those whose energy is only an estimate. Each functional relaxes from the last one's structure, and stops once it's predicted to gain under 8 meV more (16 in r²SCAN, after its first step), so distances may be a few hundredths of an Å off its own minimum, or still the last one's. One k-point can split bonds that should be equal, by as much as 6% for a soft centre in a narrow gap, and so a splitting of that size doesn't show a real distortion. A guest's move off its site may be false too. Orbitals are Kohn–Sham ones at the supercell's one k-point, which misses the band edges, and count from that functional's own valence-band top with no correction for the cell's charge, so they aren't transition levels. The nearest atoms needn't all be bonded.", "host_band_edges_on_r²SCAN's_structure_with_the_mean_potentials_aligned": {"r²SCAN": {"valence_band_top_eV": 0.0, "conduction_band_bottom_eV": 1.76}, "HSE06": {"valence_band_top_eV": -0.96, "conduction_band_bottom_eV": 2.07}}, "host_static_permittivity_in_r²SCAN_principal_values": [9.4, 9.4, 13.0], "r²SCAN": {"moments_and_shares": "within VASP's atomic spheres", "nearest_atoms_of_the_replaced_atom_Å": {"O": [1.91, 1.91, 1.91, 1.95, 1.97]}, "by_charge": {"+1": {"is_settled": false, "nearest_atoms_Å": {"O": [1.89, 1.91, 1.93, 1.94, 1.97]}, "guest_off_its_site_Å": 0.34, "largest_move_of_a_host_atom_Å": 0.9, "the_cell's_moment_μB": 1, "moment_on_the_guest_μB": 0.0, "highest_filled_orbital": {"eV": 0.01, "percent_on_the_guest": 0}, "lowest_empty_orbital": {"eV": 0.11, "percent_on_the_guest": 0}}, "-1": {"nearest_atoms_Å": {"O": [1.88, 1.96, 1.97, 1.97, 2.53]}, "guest_off_its_site_Å": 0.22, "largest_move_of_a_host_atom_Å": 0.34, "percent_of_the_trapped_carrier_on_the_guest": 0}, "-2": {"nearest_atoms_Å": {"O": [1.97, 1.98, 1.99, 2.02, 2.16]}, "guest_off_its_site_Å": 0.01, "largest_move_of_a_host_atom_Å": 0.2, "the_cell's_moment_μB": 0, "highest_filled_orbital": {"percent_on_the_guest": 0}, "lowest_empty_orbital": {"eV": 2.98, "percent_on_the_guest": 0}}}}, "HSE06": {"moments_and_shares": "Hirshfeld's and Voronoi's, in our DFT code", "nearest_atoms_of_the_replaced_atom_Å": {"O": [1.91, 1.91, 1.91, 1.95, 1.97]}, "by_charge": {"+2": {"nearest_atoms_Å": {"O": [1.71, 1.75, 1.82, 1.99, 2.68]}, "guest_off_its_site_Å": 0.74, "largest_move_of_a_host_atom_Å": 1.92, "the_cell's_moment_μB": 0, "highest_filled_orbital": {"eV": -0.01, "percent_on_the_guest": 1}, "lowest_empty_orbital": {"eV": 3.74, "percent_on_the_guest": 1}}, "+1": {"nearest_atoms_Å": {"O": [1.85, 1.87, 1.87, 2.02, 2.16]}, "largest_move_of_a_host_atom_Å": 1.03, "the_cell's_moment_μB": 1, "moment_on_the_guest_μB": 0.01, "highest_filled_orbital": {"eV": 0.06, "percent_on_the_guest": 0}, "lowest_empty_orbital": {"eV": 1.71, "percent_on_the_guest": 3}}, "0": {"nearest_atoms_Å": {"O": [1.86, 1.93, 1.94, 2.04, 2.53]}, "guest_off_its_site_Å": 0.24, "largest_move_of_a_host_atom_Å": 0.34, "the_cell's_moment_μB": 2, "moment_on_the_guest_μB": 0.01, "highest_filled_orbital": {"eV": 0.07, "percent_on_the_guest": 0}, "lowest_empty_orbital": {"eV": 1.36, "percent_on_the_guest": 1}}, "-1": {"nearest_atoms_Å": {"O": [1.87, 1.98, 1.99, 1.99, 2.55]}, "guest_off_its_site_Å": 0.23, "largest_move_of_a_host_atom_Å": 0.35, "the_cell's_moment_μB": 1, "moment_on_the_guest_μB": 0.01, "highest_filled_orbital": {"eV": 0.12, "percent_on_the_guest": 1}, "lowest_empty_orbital": {"eV": 2.07, "percent_on_the_guest": 2}}, "-2": {"nearest_atoms_Å": {"O": [1.99, 1.99, 2.0, 2.04, 2.17]}, "guest_off_its_site_Å": 0.01, "largest_move_of_a_host_atom_Å": 0.21, "the_cell's_moment_μB": 0, "highest_filled_orbital": {"eV": 0.36, "percent_on_the_guest": 2}, "lowest_empty_orbital": {"eV": 4.29, "percent_on_the_guest": 0}}}}, "DD-RSH-CAM": {"moments_and_shares": "Hirshfeld's and Voronoi's, in our DFT code", "nearest_atoms_of_the_replaced_atom_Å": {"O": [1.91, 1.91, 1.91, 1.95, 1.96]}, "by_charge": {"+2": {"nearest_atoms_Å": {"O": [1.7, 1.75, 1.81, 2.0, 2.67]}, "guest_off_its_site_Å": 0.74, "largest_move_of_a_host_atom_Å": 1.93, "the_cell's_moment_μB": 0, "highest_filled_orbital": {"eV": 0.1, "percent_on_the_guest": 1}, "lowest_empty_orbital": {"eV": 5.24, "percent_on_the_guest": 1}}, "+1": {"nearest_atoms_Å": {"O": [1.8, 1.89, 1.9, 2.05, 2.23]}, "guest_off_its_site_Å": 0.25, "largest_move_of_a_host_atom_Å": 1.12, "the_cell's_moment_μB": 1, "moment_on_the_guest_μB": 0.01, "highest_filled_orbital": {"eV": 0.16, "percent_on_the_guest": 0}, "lowest_empty_orbital": {"eV": 4.19, "percent_on_the_guest": 4}}, "0": {"nearest_atoms_Å": {"O": [1.83, 1.94, 1.95, 2.1, 2.6]}, "guest_off_its_site_Å": 0.31, "largest_move_of_a_host_atom_Å": 0.37, "the_cell's_moment_μB": 2, "moment_on_the_guest_μB": 0.01, "highest_filled_orbital": {"eV": 0.17, "percent_on_the_guest": 1}, "lowest_empty_orbital": {"eV": 3.82, "percent_on_the_guest": 1}}, "-1": {"nearest_atoms_Å": {"O": [1.86, 2.01, 2.02, 2.02, 2.6]}, "guest_off_its_site_Å": 0.25, "largest_move_of_a_host_atom_Å": 0.39, "the_cell's_moment_μB": 1, "moment_on_the_guest_μB": 0.01, "highest_filled_orbital": {"eV": 0.22, "percent_on_the_guest": 1}, "lowest_empty_orbital": {"eV": 4.5, "percent_on_the_guest": 2}}, "-2": {"nearest_atoms_Å": {"O": [2.03, 2.03, 2.04, 2.05, 2.2]}, "guest_off_its_site_Å": 0.01, "largest_move_of_a_host_atom_Å": 0.23, "the_cell's_moment_μB": 0, "highest_filled_orbital": {"eV": 0.46, "percent_on_the_guest": 2}, "lowest_empty_orbital": {"eV": 5.78, "percent_on_the_guest": 1}}}}}, "structure": {"host": {"relaxed_in": "r²SCAN", "relaxed_by": "our DFT code", "cell": {"a": 3.311, "c": 25.765}, "sites": [["Zn", "3a", 0, 0, 0], ["In", "3a", 0, 0, 0.2157], ["Ga", "3a", 0, 0, 0.4317], ["O", "3a", 0, 0, 0.0977], ["O", "3a", 0, 0, 0.3553], ["O", "3a", 0, 0, 0.5074], ["O", "3a", 0, 0, 0.9235]], "starting_structure": "a calculated one from the Materials Project"}, "defect_in_r²SCAN": {"supercell_vectors_Å": [[-4.966, -8.601, 0.0], [4.966, -8.601, 0.0], [-1.655, -4.779, 8.588]], "the_16_nearest_atoms_from_the_guest_by_charge_Å": {"+1, not settled": [["O", -1.56, 1.07, 0.08], ["O", 0.15, -1.9, 0.11], ["O", 0.12, 0.07, -1.93], ["O", 1.62, 0.92, 0.53], ["O", 0.82, 0.46, 1.74], ["Zn", 0.16, -1.86, -2.11], ["Zn", -1.54, 1.05, -2.16], ["Zn", 1.76, 0.99, -2.28], ["Ga", -3.15, 0.09, 0.25], ["Ga", -1.49, -2.81, 0.26], ["Ga", -1.48, 2.94, 0.25], ["Ga", 1.82, -2.79, 0.25], ["Ga", 1.79, 2.95, 0.38], ["Ga", 3.47, 0.05, 0.38], ["O", -3.13, -1.83, 0.27], ["O", -3.23, 0.05, -1.74]], "-1": [["O", 0.01, -0.01, 1.88], ["O", -1.67, 0.97, -0.34], ["O", 1.68, 0.97, -0.36], ["O", 0.0, -1.93, -0.36], ["O", 0.0, 0.01, -2.53], ["Ga", -1.62, -2.85, -0.21], ["Ga", -3.28, 0.02, -0.22], ["Ga", 1.63, -2.85, -0.22], ["Ga", -1.65, 2.83, -0.22], ["Ga", 1.66, 2.83, -0.22], ["Ga", 3.28, 0.02, -0.22], ["Zn", 0.0, -1.97, -2.67], ["Zn", 1.72, 1.0, -2.68], ["Zn", -1.72, 1.0, -2.69], ["In", -1.64, 0.95, 2.79], ["In", 0.01, -1.89, 2.84]], "-2": [["O", 1.71, 0.99, -0.05], ["O", -1.71, 0.98, -0.04], ["O", 0.0, -1.98, -0.06], ["O", 0.01, -0.01, 2.02], ["O", 0.0, 0.0, -2.16], ["Zn", -1.64, 0.94, -2.43], ["Zn", 1.62, 0.95, -2.45], ["Zn", -0.02, -1.89, -2.44], ["Ga", 3.28, 0.01, 0.0], ["Ga", -1.66, 2.84, 0.0], ["Ga", 1.62, -2.86, -0.01], ["Ga", 1.66, 2.84, 0.01], ["Ga", -3.29, 0.01, 0.0], ["Ga", -1.63, -2.87, 0.01], ["In", -1.63, 0.94, 2.96], ["In", 1.63, 0.94, 2.99]]}}}, "notes": {"on all the methods": ["Charges from +2 to −2 were calculated, in a supercell of 63 atoms whose images lie 9.9 Å apart. There, at one mean-value k-point, away from Γ, VASP relaxed 89 defect structures with PBEsol, and then, with r²SCAN, the best at each charge that the defect held. A relaxation stops, often at its first step in the second functional, once it is predicted to gain under 4 meV more in the first or 8 meV in the second (16 after its first step), and that gain is counted. One that runs out of steps may have up to 50 meV left. The size correction (after Kumagai and Oba) uses a static permittivity of 9.4 to 13.0 by axis. Of the structures in PBEsol, 52 began from random distortions, at charges of +2, +1, 0, −1 and −2, and three of these came to no usable end. Where PBEsol left other forms near the best there, the lowest few were relaxed in r²SCAN too. Last, three in PBEsol began from the best structure of a nearby charge. That stage, with its finds carried to nearby charges, lowered the first supercell's own state by 1.03 eV at +1. Since the first supercell's size can decide between close structures, one more of them, at a charge of −2, was relaxed in r²SCAN in a larger one too. No clearly lower state came of that.", "Only the nearest neighbours are listed, so longer bonds may be left out.", "Every value leaves out spin–orbit coupling, which in r²SCAN narrows the host's gap by 0.02 eV (1%).", "The host was relaxed with its symmetry kept. On a coarser k-mesh that both codes took, VASP's gap with the supercell's PAW files differs from our DFT code's in HSE06 by −0.051 eV (−1.7%), and in DD-RSH-CAM by −0.065 eV (−1.5%). The conduction-band bottom is set by our DFT code's gap, so depths below it from VASP's cells would change by as much against VASP's own.", "DD-RSH-CAM's share of exact exchange comes from the electronic permittivity in r²SCAN, and wasn't made self-consistent. Fitted to the screening in the random-phase approximation on r²SCAN's bands, its inverse range is 1.45 Å⁻¹.", "The search can still miss a lower structure. In 91 settled defects of a random sample, twelve further random starting structures at each charge that they held lowered the least energy at some Fermi level by over 0.1 eV in 11, in r²SCAN's first supercell. The median of those falls was 0.4 eV (17% of the gap), and the largest 1.9 eV. Counting unstable charges too, 27 of 424 states fell by over 0.1 eV. This record's values include no such further random structures.", "To scale any error here, 0.1 eV is 3.3% of this crystal's gap in HSE06. The tests and other runs of ours that the methods' notes cite mostly used earlier builds of the programs."], "on r²SCAN": ["Aligned by the mean electrostatic potential, HSE06's valence-band top lies 0.96 eV below r²SCAN's, and its conduction-band bottom 0.32 eV above r²SCAN's, whose gap is 1.76 eV with the supercell's settings. Unless it is said below, a deep level stays put while those edges move, so its depth changes by that edge's shift.", "With r²SCAN, VASP also relaxed the states that are stable or nearly so in a larger supercell, of 175 atoms whose images lie 12.8 Å apart, and corrected them likewise. That changed their energies by −0.08 eV at +2, −0.01 eV at +1, −0.02 eV at 0, −0.03 eV at −1, +0.04 eV at −1 with the hole trapped and +0.02 eV at −2. The results include those changes, while the structures and the relaxation that follows a capture are the first cell's. Any other charge takes the change of the nearest one that was repeated without a trapped carrier. Counting from the valence-band top, the first cell alone gave (+2/−1) unsettled at 0.24 eV; (−1/−2) at 1.81 eV.", "The level (+1/−1) isn't settled, since if the localised hole comes out too deep, it comes out too near the valence band. The crossing (+1/−2) doesn't depend on that, and lies 1.01 eV above the valence-band top. At the level (−1/−2) the hole is localised on a single O (one with 1 Li and 3 Zn neighbours). Its energy is taken from the orbital that it empties, in the distorted cell with that orbital filled, since r²SCAN would spread it out, and moves with the valence-band top from r²SCAN to HSE06.", "At a charge of −2, it has 5 O at 1.97 to 2.16 Å, where Ga had 5 O at 1.91 to 1.97 Å. At a charge of +1, with one unpaired electron and 48% of the atoms' spin on three O, it has 5 O at 1.89 to 1.97 Å, where Ga had 5 O at 1.91 to 1.97 Å, and lies 0.3 Å off the site, and one O atom has moved 0.9 Å off its site, and two O have formed a bond of 1.52 Å. At a charge of −1 the defect has the localised hole. 76% of its orbital is on one O. The O's 3 bonds to Zn, of 1.91 Å, lengthen by 0.08 Å, and its bond to Li, of 2.16 Å, lengthens by 0.37 Å. The O moves 0.18 Å relative to those neighbours.", "At a charge of +2 it or the atoms near it can rearrange, but the best such structure that was found misses being stable by 0.40 eV where it comes nearest: it has 4 O at 1.70 to 1.97 Å, where Ga had 5 O at 1.91 to 1.97 Å (of which 1 O is now 2.71 Å away), and lies 0.7 Å off the site, and one O atom has moved 1.9 Å off its site, and two O have formed a bond of 1.45 Å.", "These energies put the crystal 22 meV per atom above its competing phases of other formulas, which is within the functional's error, so it is taken as level with them, which narrows the chemical potentials' range or fixes them.", "The atoms then move, by 2.7 amu^½ Å in mass-weighted distance, and give 0.90 eV to phonons, so the emission peaks at 0.34 eV. Of that relaxation, 0.34 eV is the correction for the cell's size, mostly for the ions' polarisation beyond it. The motion and its forces are only those within the cell. By the forces that set off that motion, the phonons' mean energy is 48 meV, and so the Huang–Rhys factor is 19. That makes the band 0.49 eV wide at half its height in the cold, and 0.57 eV at 300 K. The two states' parabolas cross 0.03 eV up, which is the classical barrier to capture without light. Any error in HSE06's gap passes into these energies. Stiff modes rule the phonons' mean energy, so the Huang–Rhys factor is a lower bound. By these energies so much of what the capture frees goes to phonons that it would hardly give light, so its peak and width are only for information. In our tests of an earlier version of this method in GaN, emission peaks were 0.15 to 0.9 eV too low, or 4 to 26% of its gap.", "By this method a hole also traps itself in the perfect crystal, by perhaps 0.25 eV, so no more than the rest of its depth binds it to the defect.", "These numbers aren't settled, and are only for information. With the Fermi level at the valence-band top, the formation energy came out at 2.75 eV at a charge of +1 and 3.89 eV at 0. Counted from the valence-band top, the runs put the level (+1/−1) at 0.62 eV.", "O₂ is taken as no richer than at 1000 K and 1 bar, and all else is at 0 K. With the Fermi level less than 0.14 eV below the conduction-band bottom its energy is below zero, so it would form until it had pushed the Fermi level back.", "The energy at a charge of +1 and the levels beside it aren't settled, since they turn on whether one of its orbitals shifts with a band edge from r²SCAN to HSE06. HSE06 often makes so wide a gap too narrow, by a few tenths of an eV or, in the widest, by over 2 eV, so levels may lie further from one edge or both than is given, and one just inside the true gap may be missed. The edges' error also passes into the formation energies of charged states, and of those with a shallow or localised carrier.", "The chemical potentials rest on energies at 0 K in r²SCAN, by our DFT code, of the elements, the host and any competing phases, each relaxed within its symmetry and searched for lower magnetic states in small cells. Those phases were picked from lists of known and predicted crystals by earlier calculations and learned potentials' estimates, so one may have been missed. Unmeasured cells that seem to be only the host with a little of the guest weren't counted.", "Between the charges +1 and −2 this Li's Bader charge changes by only 0.01 e, so the carriers that make that difference probably lie mostly on the host's atoms."], "on HSE06": ["Our DFT code then relaxed the perfect cell and seven of the defect's structures in HSE06, on the same lattice. The perfect cell's atoms moved by up to 0.01 Å, which gained 0.01 eV, and the defect's structures were given the same moves beforehand. The valence-band top and the gap of 3.06 eV are HSE06's by our DFT code for the crystal's own cell, whose atoms were relaxed likewise, but on a k-mesh and with its symmetry kept. That widened the gap by 0.03 eV.", "At each structure's end our DFT code searched for a lower electronic state, with the net spin free. The atoms were held in that search, so it can miss a state that is lower only once they have moved. For the states that count it found none more than 0.03 eV lower.", "With r²SCAN, VASP also relaxed the states that are stable or nearly so in a larger supercell, of 175 atoms whose images lie 12.8 Å apart, and corrected them likewise. That changed their energies by −0.08 eV at +2, −0.01 eV at +1, −0.02 eV at 0, +0.04 eV at −1 and +0.02 eV at −2. HSE06 wasn't run in that cell, and its energies at those charges are given the same changes. Any other charge takes the change of the nearest one that was repeated without a trapped carrier. Where its own hole is spread and not trapped, that state takes the change of the one without it.", "As the Fermi level rises through the gap, the defect's charge goes from +2 to +1, then 0, then −1, then −2. (+2/+1) lies 0.23 eV above the valence-band top and 2.83 eV below the conduction-band bottom. (+1/0) lies 0.63 eV above the valence-band top and 2.43 eV below the conduction-band bottom. (0/−1) lies 0.77 eV above the valence-band top and 2.29 eV below the conduction-band bottom. (−1/−2) lies 1.61 eV above the valence-band top and 1.45 eV below the conduction-band bottom.", "Counting from the valence-band top, the study from r²SCAN's energies, in HSE06's gap of 3.03 eV on r²SCAN's structure, has (+1/−1) unsettled at 0.62 eV; (−1/−2) at 1.79 eV. That study's energy at a charge of −1 isn't plain r²SCAN's, whose self-interaction tends to spread a carrier. The trapped hole's energy is taken from its orbital, as calculated in the same structure without that carrier.", "At a charge of −2, it has 5 O at 1.99 to 2.17 Å, where Ga had 5 O at 1.91 to 1.97 Å. At a charge of −1, with one unpaired electron and 83% of the atoms' spin on one O, it has 4 O at 1.87 to 1.99 Å, where Ga had 5 O at 1.91 to 1.97 Å (of which 1 O is now 2.55 Å away). At a charge of 0, with two unpaired electrons and 78% of the atoms' spin on two O, it has 4 O at 1.86 to 2.04 Å, where Ga had 5 O at 1.91 to 1.97 Å (of which 1 O is now 2.53 Å away). At a charge of +1, with one unpaired electron and 81% of the atoms' spin on one O, it has 5 O at 1.85 to 2.16 Å, where Ga had 5 O at 1.91 to 1.97 Å, and lies 0.3 Å off the site, and one O atom has moved 1.0 Å off its site, and two O have formed a bond of 1.47 Å. At a charge of +2, it has 4 O at 1.71 to 1.99 Å, where Ga had 5 O at 1.91 to 1.97 Å (of which 1 O is now 2.68 Å away), and lies 0.7 Å off the site, and one O atom has moved 1.9 Å off its site, and two O have formed a bond of 1.40 Å.", "The defect's own relaxation in HSE06 gained 0.12 eV at +2, 0.33 eV at +1, 0.59 eV at 0, 0.43 eV at −1 and 0.03 eV at −2. With self-interaction taken out, the study in r²SCAN traps a hole 1.79 eV from the valence-band top, at a charge of −1. Methods can differ by half an eV or more on such a carrier, even on one structure.", "At a charge of −1 the defect can capture an electron from the conduction-band bottom, which frees 1.45 eV. The atoms then move, by 2.9 amu^½ Å in mass-weighted distance, and give 1.16 eV to phonons, so the emission peaks at 0.29 eV. Of that relaxation, 0.33 eV is the correction for the cell's size, mostly for the ions' polarisation beyond it. The motion and its forces are only those within the cell. By the forces that set off that motion, the phonons' mean energy is 46 meV, and so the Huang–Rhys factor is 25. That makes the band 0.54 eV wide at half its height in the cold, and 0.64 eV at 300 K. The two states' parabolas cross 0.02 eV up, which is the classical barrier to capture without light. Any error in HSE06's gap passes into these energies. Stiff modes rule the phonons' mean energy, so the Huang–Rhys factor is a lower bound. By these energies so much of what the capture frees goes to phonons that it would hardly give light, so its peak and width are only for information. This hybrid's light, as it's calculated here, wasn't checked against measurement.", "That near the valence-band top, and at so high a charge, (+2/+1) may not lie in the gap at all, given the error of the correction for the cell's size.", "The charge 0 is stable by only 0.07 eV, which is within this method's error, so it may not be stable at all. In the study in r²SCAN, the last hole at a charge of +2 is bound hardly more deeply, if at all, than one that traps itself in the perfect crystal, which gains perhaps 0.25 eV with its self-interaction avoided. So it may belong or pass to the host, and that charge may not be stable. HSE06 often makes so wide a gap too narrow, by a few tenths of an eV or, in the widest, by over 2 eV, so levels may lie further from one edge or both than is given, and one just inside the true gap may be missed.", "The search didn't go past a charge of +2, at which two O are bonded to each other. Such a state can often take a further hole, so a higher charge may be stable.", "The search can miss holes that are trapped on separate anions, and the hybrid was given a further start for them only where its notes say so, on one choice of atoms. So a state with several holes may lie lower than any here, by some tenths of an eV or more, which would move or add levels on the valence band's side.", "At a charge of +2, some of the holes are in a bond between the host's own O atoms. In HSE06 the lowest such bond that we found in the perfect crystal, calculated likewise, has its own level (+2/0) 0.03 eV above the valence-band top. To move two of the defect's holes into one far away would cost 0.80 eV at +2. The perfect crystal wasn't tried with several such bonds, which may attract each other, so a level at which a second one forms may still be the host's.", "This Li has no valence electron left to give once the defect's charge is −2, so at +2 the further holes are on the host's atoms."], "on DD-RSH-CAM": ["Our DFT code then relaxed the perfect cell and eight of the defect's structures in DD-RSH-CAM, on the same lattice. The perfect cell's atoms moved by up to 0.02 Å, which gained 0.05 eV, and the defect's structures were given the same moves beforehand. The valence-band top and the gap of 4.49 eV are DD-RSH-CAM's by our DFT code for the crystal's own cell, whose atoms were relaxed likewise, but on a k-mesh and with its symmetry kept. That widened the gap by 0.06 eV. DD-RSH-CAM's share of exact exchange falls from 100% at short range to 24% at long range, which is the inverse of the crystal's electronic permittivity, and is half way between at 0.3 Å.", "At each structure's end our DFT code searched for a lower electronic state, with the net spin free. The atoms were held in that search, so it can miss a state that is lower only once they have moved. For the states that count it found none more than 0.03 eV lower.", "At a charge of +1 the defect was also relaxed from this hybrid's state at a charge of 0, with a further hole put on another O nearby, which gave no clearly lower state with that hole trapped.", "With r²SCAN, VASP also relaxed the states that are stable or nearly so in a larger supercell, of 175 atoms whose images lie 12.8 Å apart, and corrected them likewise. That changed their energies by −0.08 eV at +2, −0.01 eV at +1, −0.02 eV at 0, +0.04 eV at −1 and +0.02 eV at −2. DD-RSH-CAM wasn't run in that cell, and its energies at those charges are given the same changes. Any other charge takes the change of the nearest one that was repeated without a trapped carrier. Where its own hole is spread and not trapped, that state takes the change of the one without it.", "As the Fermi level rises through the gap, the defect's charge goes from +2 to +1, then 0, then −1, then −2. (+2/+1) lies 1.16 eV above the valence-band top and 3.33 eV below the conduction-band bottom. (+1/0) lies 1.56 eV above the valence-band top and 2.92 eV below the conduction-band bottom. (0/−1) lies 2.06 eV above the valence-band top and 2.42 eV below the conduction-band bottom. (−1/−2) lies 2.99 eV above the valence-band top and 1.49 eV below the conduction-band bottom.", "Counting from the valence-band top, the study from r²SCAN's energies, in HSE06's gap of 3.0 eV, has (+1/−1) unsettled at 0.62 eV; (−1/−2) at 1.79 eV. That study's energy at a charge of −1 isn't plain r²SCAN's, whose self-interaction tends to spread a carrier. The trapped hole's energy is taken from its orbital, as calculated in the same structure without that carrier.", "At a charge of −2, it has 5 O at 2.03 to 2.20 Å, where Ga had 5 O at 1.91 to 1.96 Å. At a charge of −1, with one unpaired electron and 89% of the atoms' spin on one O, it has 4 O at 1.86 to 2.02 Å, where Ga had 5 O at 1.91 to 1.96 Å (of which 1 O is now 2.60 Å away), and lies 0.3 Å off the site. At a charge of 0, with two unpaired electrons and 87% of the atoms' spin on two O, it has 4 O at 1.83 to 2.10 Å, where Ga had 5 O at 1.91 to 1.96 Å (of which 1 O is now 2.60 Å away), and lies 0.3 Å off the site. At a charge of +1, with one unpaired electron and 88% of the atoms' spin on one O, it has 4 O at 1.80 to 2.05 Å, where Ga had 5 O at 1.91 to 1.96 Å (of which 1 O is now 2.23 Å away), and one O atom has moved 1.1 Å off its site, and two O have formed a bond of 1.43 Å. At a charge of +2, it has 4 O at 1.70 to 2.00 Å, where Ga had 5 O at 1.91 to 1.96 Å (of which 1 O is now 2.67 Å away), and lies 0.7 Å off the site, and one O atom has moved 1.9 Å off its site, and two O have formed a bond of 1.39 Å.", "The defect's own relaxation in DD-RSH-CAM gained 0.25 eV at +2, 0.77 eV at +1, 1.28 eV at 0, 0.61 eV at −1 and 0.07 eV at −2. With self-interaction taken out, the study in r²SCAN traps a hole 1.79 eV from the valence-band top, at a charge of −1. Methods can differ by half an eV or more on such a carrier, even on one structure.", "At a charge of 0 the defect can capture an electron from the conduction-band bottom, which frees 2.42 eV. The atoms then move, by 2.7 amu^½ Å in mass-weighted distance, and give 1.30 eV to phonons, so the emission peaks at 1.13 eV. Of that relaxation, 0.32 eV is the correction for the cell's size, mostly for the ions' polarisation beyond it. The motion and its forces are only those within the cell. By the forces that set off that motion, the phonons' mean energy is 54 meV, and so the Huang–Rhys factor is 24. That makes the band 0.62 eV wide at half its height in the cold, and 0.71 eV at 300 K. The two states' parabolas cross 0.24 eV up, which is the classical barrier to capture without light. Any error in DD-RSH-CAM's gap passes into these energies. Stiff modes rule the phonons' mean energy, so the Huang–Rhys factor is a lower bound. This hybrid's light, as it's calculated here, wasn't checked against measurement.", "In the study in r²SCAN, the last hole at a charge of +2 is bound hardly more deeply, if at all, than one that traps itself in the perfect crystal, which gains perhaps 0.25 eV with its self-interaction avoided. So it may belong or pass to the host, and that charge may not be stable. In our tests on oxides of Zn, Cd or main-group metals, DD-RSH-CAM's gap was usually wider than the measured one, in nine of them by 0.7 eV on average. So this gap may be too wide, and levels may lie nearer one edge or both than is given.", "The search didn't go past a charge of +2, at which two O are bonded to each other. Such a state can often take a further hole, so a higher charge may be stable.", "The search can miss holes that are trapped on separate anions, and the hybrid was given a further start for them only where its notes say so, on one choice of atoms. So a state with several holes may lie lower than any here, by some tenths of an eV or more, which would move or add levels on the valence band's side.", "At a charge of +2, some of the holes are in a bond between the host's own O atoms. In DD-RSH-CAM the lowest such bond that we found in the perfect crystal, calculated likewise, has its own level (+2/0) 1.17 eV above the valence-band top. To move two of the defect's holes into one far away would cost 0.37 eV at +2. The perfect crystal wasn't tried with several such bonds, which may attract each other, so a level at which a second one forms may still be the host's.", "A further hole began with its spin parallel to the others. ", "This Li has no valence electron left to give once the defect's charge is −2, so at +2 the further holes are on the host's atoms."]}, "run_times": ["HSE06 single point, with a search for lower states, in our DFT code (63 atoms): 162 s on 8 vCPUs (AMD EPYC).", "HSE06 relaxation, with a search for lower states, in our DFT code (63 atoms): 95 s on 8 vCPUs (AMD EPYC).", "HSE06 band edges of the host in our DFT code (7 atoms): 11 s on 16 vCPUs (AMD EPYC).", "HSE06 relaxation of the host's own cell in our DFT code (7 atoms): 36 s on 8 vCPUs (AMD EPYC).", "HSE06 band edges of the host in our DFT code (7 atoms): 19 s on 8 vCPUs (AMD EPYC).", "HSE06 relaxation, with a search for lower states, in our DFT code, 3 runs (63 atoms): 22 to 74 s each on one H200.", "HSE06 relaxation, with a search for lower states, in our DFT code, 4 runs (63 atoms): 20 to 39 s each on one H100.", "DD-RSH-CAM single point, with a search for lower states, in our DFT code (63 atoms): 220 s on 8 vCPUs (AMD EPYC).", "DD-RSH-CAM relaxation, with a search for lower states, in our DFT code, 2 runs (63 atoms): 203 to 6,830 s each on 8 vCPUs (AMD EPYC, Intel Xeon).", "DD-RSH-CAM band edges of the host in our DFT code (7 atoms): 19 s on 16 vCPUs (AMD EPYC).", "DD-RSH-CAM relaxation of the host's own cell in our DFT code (7 atoms): 60 s on 8 vCPUs (AMD EPYC).", "DD-RSH-CAM band edges of the host in our DFT code (7 atoms): 63 s on 8 vCPUs (Intel Xeon).", "DD-RSH-CAM relaxation, with a search for lower states, in our DFT code, 3 runs (63 atoms): 30 to 39 s each on one H200.", "DD-RSH-CAM relaxation, with a search for lower states, in our DFT code, 4 runs (63 atoms): 27 to 61 s each on one H100.", "HSE06 single point, with a search for lower states, in our DFT code (63 atoms): 11 s on one H100.", "DD-RSH-CAM single point, with a search for lower states, in our DFT code (63 atoms): 23 s on one H100.", "HSE06 single point of a reference in our DFT code, 2 runs (1 to 4 atoms): 10 to 37 s each on 8 vCPUs (AMD EPYC).", "r²SCAN single point, with a search for lower states, in our DFT code, 4 runs (63 atoms): 34 to 146 s each on 8 vCPUs (AMD EPYC).", "r²SCAN single point of a reference in our DFT code, 2 runs (1 to 4 atoms): 3 to 4 s each on 8 vCPUs (AMD EPYC)."]}